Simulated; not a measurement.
{"film": "amorphous In–Ga–Zn oxide (In:Ga:Zn = 10:1:1)", "defect": "an oxygen vacancy", "method": "Plane-wave PAW DFT in VASP 6.6.1, with the potentials In_d, Ga_d_GW, Zn, O and H, at 450 eV, in a periodic amorphous cell of about 72 metal atoms, made self-consistent at the one k-point (¼, ¼, ¼). Each run begins with a rough one in PBEsol, which in a charged cell gives a BRMIX warning, as it starts from neutral atoms. Every run is a single point at a structure that r²SCAN relaxed in our DFT code, in a cell that a learned potential had quenched. A defect's structure is a minimum from a search about one site. It needn't be the lowest there, nor its charge the stable one. The cell has one defect for about 100 O, and a uniform background cancels any charge. Its O are matched to the perfect film's by the least movement, which also names any vacant site, and a distance from the defect is from the nearest of that site and its H. r²SCAN and LAK are meta-GGAs, and HSE06 is a screened hybrid. A quadrupole coupling, as NMR sees it, is C_Q = eQV_zz/h, where V_zz is the largest principal value in size of the electric field gradient at the nucleus, with the atoms at rest and no spin. η is that tensor's asymmetry, from 0 to 1, and near 1 the sign of C_Q means little. Q is 2.85783 for ²H, −25.58 for ¹⁷O, 772 for ¹¹⁵In, 107 for ⁷¹Ga and 122 for ⁶⁷Zn, in mb (Pyykkö, Mol. Phys. 116, 1328, 2018), the last good to 8%. The cores are frozen, so their polarisation is left out. The atoms described are any H, any hydroxyl's O, the nearest metal to any H on metal and, where electrons are trapped, the nearby metal or pair of metals whose spheres gain most s electrons in r²SCAN. Beside an H, those must also match the metals that hold the electrons in our DFT code. If that leaves no O or no metal, the most changed one is added, which is that within 4 Å whose 1s level the defect moves most, up or down. In, Ga and Zn count as bonded to O within 2.65, 2.35 and 2.5 Å, and to H within 2.45, 2.2 and 2.25, and H to O within 1.3.", "film's_making": "The film is modelled by 7 cubic, periodic and stoichiometric cells of 177 atoms, with no surface and no hydrogen of their own. A learned potential cooled each from a melt, at 30 K/ps from 1,900 to 700 K, at no pressure. Most compositions were cooled more slowly, but those like this one then tend to crystallise. 1 more of this film's cells was dropped for beginning to crystallise. r²SCAN relaxed the cells to zero pressure, though a cube keeps a shear stress of about 1 GPa, and aged them: it put a vacancy (neutral, and +2) or a proton at each O, or a hydride beside each metal atom, relaxed, undid that and relaxed again, and kept any form that was over 0.04 eV lower with no O–O or metal–metal bond. A wider search can still find lower ones. A sputtered or ALD film isn't made so, and its structure may differ.", "known_errors": "Against PySCF's r²SCAN with all electrons in 11 small molecules, the gradients at In, Ga and Zn were on average 10 to 12% too small with the usual potentials, and 2 to 4% with semicore ones, which free the next s and p shells. With either they were about 4% too small at O, and 3% too large at H. In four cells of amorphous InGaZnO₄, semicore potentials raised In's by 10%, Ga's by 9% and Zn's by 4%. No value here is corrected for that. In five defects' cells with the usual potentials, a cutoff of 600 eV or four k-points moved an element's in r²SCAN by under 1% on average. No larger cell was tried, and no second code has repeated a film.", "lab_check": "Against seven measured couplings of Zn, Ga and O in crystalline oxides and hydroxides, r²SCAN's median miss was 20%, which misses our bar of 15%, LAK's 20% and HSE06's 18%. r²SCAN's were 20 to 26% too small at three Ga, 43% at the one Zn, and up to 17% too large at three O. With semicore potentials, which we tried afterwards, its median miss was 18%. We found none at In or H, or in a film.", "series": "Quadrupole couplings: oxygen vacancies in amorphous In–Ga–Zn oxide (In:Ga:Zn = 10:1:1)", "cell": {"name": "cell 2, site 94", "atoms_with_no_defect": "In60 Ga6 Zn6 O105", "side_Å": 13.31, "film's_density_g/cm³": 6.57}, "charge": "0", "metals_about_the_vacant_site_in_the_perfect_film": "In3", "atoms_within_4_Å_of_the_defect_or_described_below,_by_their_numbers_in_this_cell,_xyz_in_Å": "the vacant site: 0.00 0.00 0.00; In 30: 0.48 1.61 -0.79; In 13: 0.13 -1.52 -1.34; In 16: 0.43 -1.08 1.99; O 137: 0.11 -2.73 0.53; O 158: 2.39 -0.68 1.46; O 172: 0.20 2.87 0.94; O 175: -0.61 -0.39 -3.05; O 167: 2.27 -1.69 -1.51; O 72: 2.70 1.60 -0.77; O 160: -2.13 -2.09 -1.28; O 145: -1.63 -1.65 2.40; O 86: -1.51 2.67 -1.64; O 108: 0.34 0.44 3.47; In 54: 3.49 -0.34 -0.33; O 149: -3.38 0.75 -1.29; In 31: 0.72 2.36 2.87; In 2: -2.01 -3.17 0.64; In 40: -2.16 1.03 -3.06", "about_this_form": ["In r²SCAN this form's highest filled level lies over the conduction edge or within 0.3 eV of it, so in a larger cell the band may take its electrons."], "nuclei": [{"nucleus": "¹⁷O of atom 158", "is": "the most changed O within 4 Å", "neighbours_(and_how_many_O_each_metal_has)": "In at 2.07 Å (5 O), In at 2.10 Å (6 O), In at 2.13 Å (6 O)", "from_the_defect_Å": 2.88, "in_the_perfect_film": "In at 2.07 Å (5 O), In at 2.10 Å (6 O), In at 2.10 Å (6 O)", "moved_from_there_Å": 0.15, "in_the_perfect_film_in_r²SCAN": {"C_Q_MHz": 5.24, "η": 0.16}, "C_Q_MHz": {"r²SCAN": 5.83, "LAK": 5.37, "HSE06": 6.16}, "η": {"r²SCAN": 0.26, "LAK": 0.24, "HSE06": 0.26}}, {"nucleus": "¹¹⁵In of atom 30", "is": "a metal with a share of the trapped electrons", "neighbours": "O at 2.16, 2.22, 2.31 and 2.41 Å; nearest metal In at 3.19 Å", "from_the_defect_Å": 1.85, "in_the_perfect_film": "O at 2.07, 2.11, 2.16, 2.23 and 2.28 Å; nearest metal In at 3.31 Å", "moved_from_there_Å": 0.27, "s_electrons_gained_in_r²SCAN": 0.15, "in_the_perfect_film_in_r²SCAN": {"C_Q_MHz": 132, "η": 0.68}, "C_Q_MHz": {"r²SCAN": 103, "LAK": -113, "HSE06": 112}, "η": {"r²SCAN": 0.82, "LAK": 0.96, "HSE06": 0.94}}, {"nucleus": "¹¹⁵In of atom 13", "is": "a metal with a share of the trapped electrons", "neighbours": "O at 2.16, 2.17, 2.18, 2.23 and 2.33 Å; nearest metal In at 3.15 Å", "from_the_defect_Å": 2.03, "in_the_perfect_film": "O at 2.10, 2.15, 2.16, 2.18, 2.23 and 2.32 Å; nearest metal In at 3.13 Å", "moved_from_there_Å": 0.12, "s_electrons_gained_in_r²SCAN": 0.04, "in_the_perfect_film_in_r²SCAN": {"C_Q_MHz": -162, "η": 0.57}, "C_Q_MHz": {"r²SCAN": 64, "LAK": 69, "HSE06": 71}, "η": {"r²SCAN": 0.84, "LAK": 0.51, "HSE06": 0.7}}], "other_atoms_within_4_Å": {"columns": "the atom (and its neighbours), its distance from the defect in Å, C_Q in MHz in the perfect film in r²SCAN, the same here in r²SCAN, LAK and HSE06, and η here in r²SCAN", "rows": ["In 16 (5 O, was 6 O) 2.31 136 167 163 180 0.86", "O 137 (In4) 2.78 2.40 -2.28 -2.09 -2.28 0.76", "O 172 (In3) 3.03 6.15 6.23 5.80 6.54 0.20", "O 175 (In3) 3.13 5.15 5.43 5.04 5.69 0.16", "O 167 (In4) 3.21 -1.03 1.36 1.27 1.38 0.43", "O 72 (In4) 3.23 1.74 1.81 1.65 1.91 0.15", "O 160 (In4) 3.25 3.47 3.08 2.94 3.20 0.32", "O 145 (In4) 3.34 2.36 2.63 2.46 2.71 0.78", "O 86 (In3Ga) 3.48 -2.03 -1.80 -1.71 -1.95 0.93", "O 108 (In3) 3.52 5.13 5.24 4.73 5.57 0.42", "In 54 (6 O) 3.52 79 -65 -64 -68 0.65", "O 149 (In2Ga) 3.70 5.51 5.38 4.99 5.66 0.70", "In 31 (5 O) 3.78 228 225 223 239 0.64", "In 2 (7 O, was 6 O) 3.81 -153 144 144 152 0.96", "In 40 (6 O, was 5 O) 3.88 -125 -127 -125 -134 0.83"]}, "run_times": ["r²SCAN ground state, with core levels and field gradients, in VASP, 2 runs (176 to 177 atoms): 630 to 853 s each on 16 vCPUs (AMD EPYC, Intel Xeon).", "LAK ground state, with core levels and field gradients, in VASP (176 atoms): 1,177 s on 16 vCPUs (AMD EPYC).", "HSE06 ground state, with core levels and field gradients, in VASP (176 atoms): 3,080 s on 16 vCPUs (Intel Xeon)."]}